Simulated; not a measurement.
{"property": "adsorption energy", "adsorbate": "CH3F", "adsorbate_name": "fluoromethane", "adsorbate_formula": "CH3F", "surface": "bare Mo(110)", "series": ["Adsorption of the fluoromethanes on bare Mo(110), changing the number of F", "Adsorption of compounds of C on bare Mo(110), changing the ligands", "Adsorption of CH3F on the close-packed faces of bare metals, changing the metal", "Adsorption of CH3F on the metals, nitrides and oxides that meet in selective deposition, changing the surface"], "definition": "The energy of the slab with one adsorbate, less those of the relaxed clean slab and the free adsorbate, so that a negative one means binding. It has no zero-point, thermal or spin–orbit term.", "method": "Plane-wave PAW DFT, with a dipole correction and Gaussian smearing of 0.2 eV, extrapolated to none. r²SCAN+rVV10 relaxed the slabs at a cutoff of 570 eV with a Γ-centred 3×3 mesh. rev-vdW-DF2, vdW-DF2 and RPBE each relaxed the lowest structure and its references again, with no search of its own (so a looser form may be lower in it) and with the slab scaled to its own lattice, at 510 eV (570 for vdW-DF2). The free adsorbate is in a box, at Γ with 0.01 eV of smearing. The DFT code's cutoffs are the middle of a smooth edge, and its single points have its search for lower electronic states. The slab's runs have no spin.", "slab": "The slab was cut from the bulk crystal, with 4 atomic layers. The lowest 2 are held at the bulk's places. Its cell has 64 Mo, and one adsorbate on one side, which is 0.89 per nm².", "search": "The learned potential PET-MAD with D3 and another learned potential proposed poses from 208 starts and 48 further moves. DFT took a few steps in 10 trials, and went on to relax 5. The search was for the whole molecule, and didn't look for its reactions, whose products may lie much lower. Starts were put in contact, so a barrier may lie between the gas and a structure here.", "known_errors": "Against 16 measured energies of NH₃ and small organic molecules on Cu, Ag, Au and Pt, r²SCAN+rVV10 failed our check. It missed them by 0.22 eV on average (31% of their mean), always binding too strongly, and changes between like cases by 0.22 eV (42%). The other methods' errors in the energies were 11% in rev-vdW-DF2, 34% in vdW-DF2 and 55% in RPBE (4 cases). None of those adsorbates had F. Against the RPA on its own structures, on Cu, Ru, Mo and TiN, r²SCAN+rVV10 bound molecules more strongly by 0.42 eV on average (44%, in 38 cases), and atoms and radicals by 0.45 eV (12%, in 17). rev-vdW-DF2 did so by 21% and 13%. In 70 random cases, two searches that were at least as thorough as this one differed by over 0.05 eV in five (by up to 1.2 eV, or about 50%), and in a sixth only one of them found a minimum with the molecule whole. So a lower structure is missed in a few per cent or more. In 25 cases, 1.3 to 2 times the area moved the energy by 0.02 eV on average (1%), and 0.19 at most. On ten metallic faces two more held layers moved CO's and O's energies by 0.06 eV on average (2%), and by 0.13 at most.", "adsorption_energy_eV": {"r²SCAN+rVV10": -0.46, "rev-vdW-DF2": -0.34, "vdW-DF2": -0.31, "RPBE": -0.03}, "agreement": "The 4 functionals agree on the sign. They span 0.43 eV, or 93% of r²SCAN+rVV10's value.", "in_r²SCAN+rVV10": {"geometry": {"about": "A bond here is a distance within 0.4 Å of the sum of two covalent radii, or 0.3 Å with H.", "binding": "Its F is bonded to 1 Mo of the surface.", "bonds_to_the_surface": {"adsorbate F (which had bonds to 1 C) to surface Mo": {"ang": [2.37], "bond_index_ICOBI": [0.13]}}, "height_of_its_lowest_F_over_the_outermost_Mo_ang": 2.44, "its_most_changed_bonds_free_and_adsorbed_ang": {"C–F": [[1.386, 1.423]], "C–H": [[1.09, 1.087], [1.091, 1.089], [1.09, 1.089]]}, "largest_move_in_the_slab_but_for_H_ang": {"Mo": 0.07}, "shortest_distance_to_its_periodic_images_ang": 9.03}, "parts_of_the_energy_eV": {"straining_the_slab": 0.04, "straining_the_adsorbate": 0.02, "joining_the_two_in_those_shapes": -0.52}, "rVV10's_term_within_the_whole_eV": -0.18, "bader_charges_e": {"net_on_the_adsorbate's_atoms": -0.05, "at_its_closest_bonds_before_and_after": {"adsorbate F (which had bonds to 1 C)": [-0.67, -0.7], "surface Mo": [-0.07, 0.12]}}, "dipole_of_the_free_adsorbate_debye": 1.76, "work_function_clean_and_covered_eV": [4.74, 4.07], "d_band_centre_of_the_clean_site_from_the_fermi_level_eV": {"Mo": -0.22}, "vibrations": {"about": "Harmonic and unscaled. The slab is fixed but for atoms bonded to the adsorbate (unless 6.5 or more times as heavy as their partner), so some modes are partly the slab's. The zero-point change is with all of it fixed. The adsorbed list has only modes with over 12% of their kinetic energy on the adsorbate. Modes against the surface are rough, and those under 100 cm⁻¹ aren't listed.", "free_per_cm": [3110, 3108, 3020, 1490, 1489, 1478, 1195, 1195, 1053], "adsorbed_per_cm": [3156, 3134, 3030, 1467, 1465, 1450, 1174, 1169, 931, 201, 170, 150, 124, 117], "change_of_zero_point_energy_on_adsorption_eV": 0.03}, "other_relaxed_structures": [{"binding": "No atom of it is within bonding distance of the surface, and it has no ordinary hydrogen bond.", "energy_from_the_same_zero_eV": -0.16}], "structure": {"about": "In Å, from the slab's nearest atom, with z along the outward normal.", "cell_ang": [[10.891, 0.0, 0.0], [-3.63, 10.268, 0.0], [0.0, 0.0, 24.0]], "adsorbate": ["C -0.24 -0.97 3.28", "H -1.27 -1.27 3.10", "H -0.09 -0.56 4.27", "H 0.45 -1.78 3.07", "F 0.06 0.09 2.37"], "nearest_atoms_of_the_slab": ["Mo 0.00 0.00 0.00", "Mo 0.91 -2.58 -0.09", "Mo -1.82 -2.58 -0.08", "Mo 2.74 0.00 -0.09", "Mo -0.91 2.58 -0.09", "Mo -2.73 0.00 -0.09", "Mo 1.83 2.58 -0.08", "Mo 3.63 -2.57 -0.07", "Mo -4.54 -2.56 -0.07", "Mo -0.90 -5.13 -0.07"]}}, "as_the_other_functionals_relaxed_it": {"rev-vdW-DF2": {"lattice_longer_by_percent": 0.1, "bond_from_its_F_to_Mo_ang": 2.42}, "vdW-DF2": {"lattice_longer_by_percent": 2.7, "binding": "Its F is near enough to the surface's Mo for a long or partial bond.", "distance_from_its_F_to_Mo_ang": 2.54}, "RPBE": {"lattice_longer_by_percent": 1.0, "binding": "No atom of it is within bonding distance of the surface, and it has no ordinary hydrogen bond.", "distance_from_its_F_to_Mo_ang": 3.99}}, "orbital_levels_from_the_vacuum_eV": {"about": "An empty level within 1.2 eV of the vacuum is left out.", "r²SCAN+rVV10": {"free_adsorbate": {"highest_filled": -8.42}}}, "runs_below": "They are those on the slab with its adsorbate, and any that ran out of memory. The references' had like inputs, and are left out with their warnings. The first steps were stopped after six on purpose, which the DFT code can call a failure.", "run_times": ["relaxations with a learned potential, and not DFT (69 atoms): 18 s on one shared H100.", "search for poses with the learned potential PET-MAD-S 1.6.0 and D3 (69 atoms): 661 s on 16 vCPUs (AMD EPYC).", "r²SCAN+rVV10 first steps from several poses in the DFT code, 3 runs (69 atoms): 771 to 1,556 s each on 8 vCPUs (AMD EPYC).", "r²SCAN+rVV10 relaxation, 4 runs (69 atoms): 144 to 1,250 s each on 8 vCPUs (AMD EPYC, Intel Xeon).", "r²SCAN+rVV10 forces at displaced structures, for vibrations, in the DFT code (69 atoms): 7,970 s on 8 vCPUs (Intel Xeon).", "run in the DFT code that needed more memory: 663 s on 8 vCPUs (Intel Xeon).", "r²SCAN+rVV10 single point (69 atoms): 500 s on 16 vCPUs (Intel Xeon).", "r²SCAN+rVV10 single point (69 atoms): 708 s on 8 vCPUs (Intel Xeon).", "rev-vdW-DF2 relaxation (69 atoms): 818 s on 8 vCPUs (Intel Xeon).", "rev-vdW-DF2 single point (69 atoms): 112 s on 8 vCPUs (Intel Xeon).", "vdW-DF2 relaxation (69 atoms): 363 s on 8 vCPUs (AMD EPYC).", "vdW-DF2 single point (69 atoms): 119 s on 8 vCPUs (AMD EPYC).", "RPBE relaxation (69 atoms): 2,246 s on 8 vCPUs (Intel Xeon).", "RPBE single point (69 atoms): 94 s on 8 vCPUs (AMD EPYC)."]}